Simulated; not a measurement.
{"property": "formation energy and charge levels of a defect in a 2D semiconductor or insulator", "host": "monolayer MoSSe (Janus 2H)", "formula": "MoSSe", "defect": "Ru on a site of Mo", "symbol": "Ru_Mo", "series": ["Atoms on a site of Mo, in monolayer MoSSe, with what is put in changing", "Monolayers with Ru on the site of a cation, with the host changing"], "method": "Plane-wave PAW DFT in our DFT code, on a free-standing monolayer that repeats only in its plane, with no symmetry and no vibrations. r²SCAN+rVV10 made 82 rough relaxations in a cell of 48 sites at one k-point, from different sites, remade bonds, random moves and net spins, and from the lowest neutral shapes among 120 relaxations in a learned potential. The search had no starts from the learned potential PET-MAD. In 3,051 other cases its starts gave a neutral form over 0.1 eV (4% of a typical gap) below the other first starts' in 1.0%, and such a form of another defect in 2.4%. That test covered only neutral states. r²SCAN+rVV10 relaxed the lowest few at each charge in the main cell of 108 sites at Γ, and HSE06, which has no dispersion here, relaxed the lowest few of those, and each charge's shape at the next. r²SCAN+rVV10 also tried HSE06's lowest. rev-vdW-DF2 relaxed only r²SCAN+rVV10's lowest, or failing that HSE06's. Each of these three functionals has its own lattice, which is held. Forces were brought under 0.025 eV/Å. The charges from −2 to +2 were tried. The screened hybrid is a single point on HSE06's structure. It is r²SCAN with a share of exact exchange that follows the sheet's calculated screening, from 6% at short range to 100% at long range. Spin–orbit coupling is only in the values that name it, which are single points with any moment along the normal. Each listed charge's lowest state in the main cell was tested by our DFT code's search for lower electronic states. A charged cell is corrected to a lone defect by our own form of the dielectric-slab correction (after Komsa and others, Phys. Rev. X 4, 031044), with r²SCAN+rVV10's static polarisabilities and the far atoms' potentials.", "lab_check_and_known_error": "This kind missed its lab check for levels, sites and ionisation energies, and passed it for the type of doping. The levels were measured by tunnelling in Mo and W dichalcogenides on substrates, while these sheets are free, and are themselves uncertain by 0.1 to 0.35 eV. With spin–orbit shifts added, HSE06's one-electron levels missed 21 measured depths by 0.30 eV on average (14% of the gap, against a mark of 10%), mostly by being shallower, and ordered 87% of clearly different pairs rightly. Its charge transition levels missed 12 by 0.29 eV (15%), the screened hybrid's by 0.27 (14%), and both ordered only 55% rightly. HSE06 had the measured type of doping in 24 of 26 cases, and the site, shape or spin in 10 of 14, some of them measured on thicker crystals, and two hosts' ionisation energies missed by 3% on average. Before doubtful measurements were set aside those were 25 of 29, 10 of 15 and, for three hosts, 6%. No formation energy was checked against a measurement. In r²SCAN+rVV10, and mostly in Mo and W dichalcogenides, a cell about twice as large moved formation energies and levels by 0.02 eV on average (under 1% of the mean energy or gap), though a shallow carrier's can move by 0.2. In that functional VASP repeated 49 formation energies to 0.02 eV on average (0.7% of their mean size), and 99 levels to under 0.01 eV (0.3% of the gap). In 59 cases from across this kind, a search with three times the starts found an HSE06 state that was over 0.1 eV lower (4% of a typical gap) at 10 of 195 charges, by up to 0.85 eV, though at none in a Mo or W dichalcogenide.", "definitions": "A defect counts as named while its guests stay near their sites and no other atom leaves its own by most of a bond. Other defects of the same atoms, such as swaps, weren't searched in full. Charge transition levels are thermodynamic, between the lowest shapes and spins found at each charge, and include the weakly screened energy of charging a sheet in vacuum. Of the band gaps, only the screened hybrid's and G₀W₀'s have that energy too, so a level just beyond another method's edge (a negative depth) can be inside a free sheet's gap. The screened hybrid's depths can be a few tenths of an eV too large, as its gap is mostly wider than G₀W₀'s and lacks spin–orbit coupling. A substrate or a dielectric would narrow the gap, and make donors and acceptors shallower. A carrier spreads over the cell if its mean weight on the outer half of the atoms is over 60% of that on all. A charge that is only such a carrier isn't counted, and a method that doesn't hold a charge has no value for its levels. A defect that is positive at mid-gap acts as a donor, and one that is negative as an acceptor, while a neutral one may still be a deep trap. There two charges are given where a level lies within 0.1 eV, and a neutral defect's spread carrier counts as given up. The screening length is 2π times the in-plane polarisability. One-electron levels are Kohn–Sham eigenvalues above that method's valence band, aligned by the far atoms with no charge correction. They're among the ten bands on either side of the last filled one, less those that spread over the cell. Without spin or spin–orbit coupling each holds two electrons. HSE06's solid reservoirs have r²SCAN+rVV10's cells, which are scaled to its own minimum unless they hold layers, chains or molecules. In a limit that is rich in one of the host's elements, the monolayer sets the other's, and no further compound is considered. A method in which the monolayer is unstable against its elements has no such limits. Heights count from the bent sheet, and nearest atoms are in Å from the defect's middle, with z along the normal. Moments are Hirshfeld's. A small v is a vacancy.", "notes": ["HSE06 suits metals poorly, so its formation energies that rest on metallic Ru are less sure, though the levels don't rest on that. In HSE06, r²SCAN+rVV10 and rev-vdW-DF2 that metal has a cohesion of about 5.3, 6.7 and 7.2 eV an atom.", "Ru_Mo(-1) has opposed moments in HSE06, which favours them, so it may be a broken-symmetry stand-in for the true spin state. Its largest moment is 0.6 μB there, and 0.4 in r²SCAN+rVV10.", "In HSE06 the level to the charge -2 lies well inside the conduction band, and isn't listed.", "In HSE06 the charge +2 is stable over less than 0.15 eV, which is within the method's error."], "host_values": {"vacuum": "Energies count from the mean of the two faces' vacuum levels. In HSE06 that of the S face, at positive z, lies 0.78 eV above the Se face's.", "lattice_constants_Å": {"HSE06": [3.215], "r²SCAN+rVV10": [3.237], "rev-vdW-DF2": [3.236]}, "bonds_in_HSE06_Å": {"Mo–S": [2.4], "Mo–Se": [2.5]}, "band_gap_eV": {"HSE06": 2.1, "screened hybrid": 2.59, "r²SCAN+rVV10": 1.67, "rev-vdW-DF2": 1.61, "r²SCAN+rVV10 with spin–orbit coupling": 1.6, "G₀W₀ from r²SCAN, on HSE06's structure": 2.33}, "valence_band_from_the_vacuum_eV": {"HSE06": -6.07, "screened hybrid": -6.33, "r²SCAN+rVV10": -5.88, "rev-vdW-DF2": -5.86, "r²SCAN+rVV10 with spin–orbit coupling": -5.82}, "static_screening_length_in_r²SCAN+rVV10_Å": 46.3, "formation_energy_eV_per_formula_unit": {"HSE06": -2.58, "r²SCAN+rVV10": -2.38, "rev-vdW-DF2": -2.23}}, "formation_energy_when_neutral_eV": {"from hcp Ru and bcc Mo": {"HSE06": 2.44, "r²SCAN+rVV10": 2.65, "rev-vdW-DF2": 2.57}}, "charge_with_the_Fermi_level_at_mid_gap": {"HSE06": "0", "screened hybrid": "0", "r²SCAN+rVV10": "0", "rev-vdW-DF2": "0"}, "charges_stable_within_the_gap": {"HSE06": [2, 1, 0, -1], "screened hybrid": [2, 1, 0, -1]}, "charge_transition_levels": [{"transition": "(+2/+1)", "from_the_vacuum_eV": {"HSE06": -6.06, "screened hybrid": -6.03, "r²SCAN+rVV10": -6.04, "rev-vdW-DF2": -6.01, "r²SCAN+rVV10 with spin–orbit coupling": -6.04}, "above_the_valence_band_eV": {"HSE06": 0.0, "screened hybrid": 0.3, "r²SCAN+rVV10": -0.16, "rev-vdW-DF2": -0.15, "r²SCAN+rVV10 with spin–orbit coupling": -0.23}, "below_the_conduction_band_eV": {"HSE06": 2.1, "screened hybrid": 2.29, "r²SCAN+rVV10": 1.83, "rev-vdW-DF2": 1.77, "r²SCAN+rVV10 with spin–orbit coupling": 1.82}}, {"transition": "(+1/0)", "from_the_vacuum_eV": {"HSE06": -5.23, "screened hybrid": -5.17, "r²SCAN+rVV10": -5.19, "rev-vdW-DF2": -5.26, "r²SCAN+rVV10 with spin–orbit coupling": -5.19}, "above_the_valence_band_eV": {"HSE06": 0.84, "screened hybrid": 1.17, "r²SCAN+rVV10": 0.69, "rev-vdW-DF2": 0.6, "r²SCAN+rVV10 with spin–orbit coupling": 0.63}, "below_the_conduction_band_eV": {"HSE06": 1.26, "screened hybrid": 1.42, "r²SCAN+rVV10": 0.98, "rev-vdW-DF2": 1.01, "r²SCAN+rVV10 with spin–orbit coupling": 0.97}}, {"transition": "(0/-1)", "from_the_vacuum_eV": {"HSE06": -4.12, "screened hybrid": -4.11, "r²SCAN+rVV10": -4.18, "rev-vdW-DF2": -4.17, "r²SCAN+rVV10 with spin–orbit coupling": -4.17}, "above_the_valence_band_eV": {"HSE06": 1.95, "screened hybrid": 2.22, "r²SCAN+rVV10": 1.7, "rev-vdW-DF2": 1.69, "r²SCAN+rVV10 with spin–orbit coupling": 1.64}, "below_the_conduction_band_eV": {"HSE06": 0.16, "screened hybrid": 0.37, "r²SCAN+rVV10": -0.04, "rev-vdW-DF2": -0.08, "r²SCAN+rVV10 with spin–orbit coupling": -0.04}}], "agreement_of_the_methods": "HSE06, r²SCAN+rVV10 and rev-vdW-DF2 agree on the sign of the formation energy from the elements, and span 0.21 eV, or 8% of the largest. HSE06, screened hybrid, r²SCAN+rVV10 and rev-vdW-DF2 agree on its charge at mid-gap. From the vacuum, the 4 functionals' (+2/+1) levels span 0.05 eV, or 2% of HSE06's gap. From the vacuum, the 4 functionals' (+1/0) levels span 0.09 eV, or 4% of HSE06's gap. From the vacuum, the 4 functionals' (0/-1) levels span 0.07 eV, or 3% of HSE06's gap.", "states": [{"charge": 2, "method": "HSE06", "net_spin_μB": 0, "structure": "One Ru lies on a site of Mo, with 3 S at 2.37 Å, 3 Se at 2.47 Å and 6 Mo at 3.21 Å.", "Bader_charges_e": ["Ru +0.38"], "one_electron_levels_in_the_gap_eV": {"HSE06": ["1.36: empty, 56% on Mo, 16% on Ru, 14% on S, 14% on Se", "1.52 (×2): empty, 40% on Mo, 22% on Ru, 22% on Se, 16% on S"], "r²SCAN+rVV10 with spin–orbit coupling": ["0.85 (×2): empty", "0.95 (×2): empty", "1.01 (×2): empty", "1.57 (×4): empty"]}, "charge_correction_eV": 2.92, "nearest_atoms": ["Ru 0.00 0.00 0.10", "S 1.59 -0.92 1.60", "S 0.00 1.84 1.60", "S -1.59 -0.92 1.60", "Se -1.59 -0.92 -1.56", "Se 0.00 1.84 -1.56", "Se 1.59 -0.92 -1.56", "Mo 3.21 0.00 0.11", "Mo 1.60 2.78 0.11", "Mo -3.22 0.00 0.10", "Mo -1.61 -2.78 0.10", "Mo -1.61 2.78 0.10", "Mo 1.61 -2.78 0.10"]}, {"charge": 1, "method": "HSE06", "net_spin_μB": 1, "structure": "One Ru lies 0.16 Å sideways from a site of Mo, with 3 S at 2.33 and 2.38 (×2) Å, 3 Se at 2.44 and 2.49 (×2) Å and 6 Mo at 3.10 (×2), 3.20 (×2) and 3.41 (×2) Å.", "largest_moments_μB": ["Mo 0.34", "Mo 0.34", "Ru 0.24"], "Bader_charges_e": ["Ru +0.42"], "one_electron_levels_in_the_gap_eV": {"HSE06": ["0.49: up, filled, 49% on Mo, 18% on Se, 16% on Ru, 16% on S", "1.68: up, empty, 50% on Mo, 19% on Ru, 17% on Se, 14% on S", "1.83: up, empty, 49% on Mo, 21% on Se, 16% on Ru, 14% on S", "1.61: down, empty, 57% on Mo, 15% on Ru, 15% on Se, 14% on S", "1.74: down, empty, 44% on Mo, 22% on Ru, 19% on Se, 15% on S", "1.94: down, empty, 45% on Mo, 24% on Se, 18% on Ru, 13% on S"], "r²SCAN+rVV10 with spin–orbit coupling": ["0.56: filled", "1.13 (×2): empty", "1.20: empty", "1.29: empty", "1.37: empty"]}, "charge_correction_eV": 0.73, "nearest_atoms": ["Ru 0.00 0.00 0.10", "S -1.70 -0.79 1.57", "S -0.17 1.87 1.57", "S 1.53 -0.88 1.62", "Se -0.17 1.87 -1.53", "Se -1.71 -0.79 -1.53", "Se 1.52 -0.88 -1.59", "Mo 1.50 -2.71 0.10", "Mo 3.10 0.05 0.10", "Mo 1.46 2.84 0.10", "Mo -1.74 -2.68 0.10", "Mo -1.80 2.89 0.10", "Mo -3.41 0.11 0.10"]}, {"charge": 0, "method": "HSE06", "net_spin_μB": 0, "structure": "One Ru lies 0.30 Å sideways from a site of Mo, with 3 S at 2.30 and 2.39 (×2) Å, 3 Se at 2.41 and 2.50 (×2) Å and 6 Mo at 3.00 (×2), 3.18 (×2) and 3.57 (×2) Å.", "Bader_charges_e": ["Ru +0.42"], "one_electron_levels_in_the_gap_eV": {"HSE06": ["0.71: filled, 56% on Mo, 16% on Se, 15% on S, 13% on Ru", "1.89: empty, 55% on Mo, 17% on Ru, 15% on Se, 13% on S"], "r²SCAN+rVV10 with spin–orbit coupling": ["0.78 (×2): filled", "1.36 (×2): empty"]}, "nearest_atoms": ["Ru 0.00 0.00 0.10", "S 0.32 1.89 1.52", "S 1.79 -0.66 1.52", "S -1.47 -0.85 1.65", "Se 0.33 1.90 -1.51", "Se 1.80 -0.66 -1.51", "Se -1.46 -0.84 -1.63", "Mo -3.00 0.10 0.09", "Mo -1.41 -2.64 0.09", "Mo -1.32 2.90 0.10", "Mo 1.85 -2.59 0.10", "Mo 1.99 2.97 0.10", "Mo 3.56 0.24 0.10", "S 0.24 -3.54 1.61", "S -2.95 1.98 1.61"], "next_states_found": [{"higher_by_eV": {"HSE06": 0.17}, "net_spin_μB": 2, "structure": "One Ru lies 0.16 Å sideways from a site of Mo, with 3 S at 2.35 (×2) and 2.38 Å, 3 Se at 2.47 (×2) and 2.50 Å and 6 Mo at 3.09 (×2), 3.27 (×2) and 3.38 (×2) Å."}, {"higher_by_eV": {"HSE06": 0.22}, "net_spin_μB": 0, "structure": "One Ru lies 0.16 Å sideways from a site of Mo, with 3 S at 2.35 (×2) and 2.39 Å, 3 Se at 2.46 (×2) and 2.50 Å and 6 Mo at 3.09 (×2), 3.27 (×2) and 3.39 (×2) Å. Its moments are opposed (a broken-symmetry state), so this isn't a true gap between multiplets."}]}, {"charge": -1, "method": "HSE06", "net_spin_μB": 1, "structure": "One Ru lies 0.30 Å sideways from a site of Mo, with 3 S at 2.31, 2.37 and 2.40 Å, 3 Se at 2.42, 2.48 and 2.51 Å and 6 Mo at 2.97, 3.05, 3.14, 3.36, 3.54 and 3.59 Å.", "largest_moments_μB": ["Mo 0.55", "Mo -0.32", "Mo 0.31", "Ru 0.30", "Mo -0.10", "Se 0.06", "Mo 0.05"], "Bader_charges_e": ["Ru +0.46"], "one_electron_levels_in_the_gap_eV": {"HSE06": ["0.87: up, filled, 53% on Mo, 17% on Se, 16% on S, 15% on Ru", "1.21: up, filled, 52% on Mo, 17% on Ru, 17% on Se, 15% on S", "0.90: down, filled, 53% on Mo, 16% on Ru, 16% on Se, 15% on S"], "r²SCAN+rVV10 with spin–orbit coupling": ["0.94: filled", "0.99: filled", "1.23: filled"]}, "charge_correction_eV": 0.73, "nearest_atoms": ["Ru 0.00 0.00 0.11", "S 1.79 -0.77 1.51", "S 0.34 1.86 1.54", "S -1.45 -0.92 1.66", "Se 1.80 -0.77 -1.47", "Se 0.34 1.85 -1.51", "Se -1.42 -0.91 -1.63", "Mo -2.97 0.04 0.09", "Mo -1.38 -2.72 0.10", "Mo -1.31 2.85 0.10", "Mo 1.94 -2.75 0.11", "Mo 3.58 0.13 0.11", "Mo 2.00 2.92 0.10", "S -2.92 1.92 1.60", "Se -2.91 1.92 -1.58"], "next_states_found": [{"higher_by_eV": {"HSE06": 0.24}, "net_spin_μB": 3, "structure": "One Ru lies 0.06 Å along the normal from a site of Mo, with 3 S at 2.34 Å, 3 Se at 2.53 Å and 6 Mo at 3.26 Å."}]}], "lowest_neutral_shapes_of_the_search": [{"method": "r²SCAN+rVV10, roughly, in the small cell", "above_the_lowest_eV": 0.0, "net_spin_μB": 0, "structure": "One Ru lies 0.28 Å sideways from a site of Mo, with 3 S at 2.31 and 2.40 (×2) Å, 3 Se at 2.42 and 2.52 (×2) Å and 6 Mo at 3.03 (×2), 3.21 (×2) and 3.58 (×2) Å."}, {"method": "r²SCAN+rVV10, roughly, in the small cell", "above_the_lowest_eV": 0.1, "net_spin_μB": 2, "structure": "One Ru lies 0.15 Å sideways from a site of Mo, with 3 S at 2.36 (×2) and 2.40 Å, 3 Se at 2.48 (×2) and 2.52 Å and 6 Mo at 3.12 (×2), 3.29 (×2) and 3.41 (×2) Å."}, {"method": "r²SCAN+rVV10, roughly, in the small cell", "above_the_lowest_eV": 0.69, "net_spin_μB": 0, "structure": "One Ru lies 0.21 Å along the normal and 0.18 Å sideways from a site of Mo, with 2 S at 2.38 Å, 3 Se at 2.42 (×2) and 2.43 Å and 6 Mo at 3.09, 3.12, 3.22, 3.27 and 3.40 (×2) Å. From it, that site's other neighbours are 1 S at 3.06 Å."}], "run_times": ["r²SCAN+rVV10 single point in our DFT code (48 atoms): 18 s on 4 vCPUs (AMD EPYC).", "r²SCAN+rVV10 rough relaxations of the search, up to eight in turn, in our DFT code, 19 runs (48 atoms): 85 to 3,001 s each on 4 vCPUs (AMD EPYC 9755).", "relaxations with a learned potential, and not DFT (48 atoms): 6 s on one shared H100.", "r²SCAN+rVV10 single point in our DFT code, 7 runs (108 atoms): 32 to 228 s each on 16 vCPUs (AMD EPYC, AMD EPYC 9755).", "r²SCAN+rVV10 relaxation in our DFT code, 11 runs (108 atoms): 109 to 388 s each on 16 vCPUs (AMD EPYC 9755, Intel Xeon Platinum 8488C).", "HSE06 single point in our DFT code (108 atoms): 18 s on one H200.", "HSE06 relaxation in our DFT code, 17 runs (108 atoms): 12 to 35 s each on one H100.", "HSE06 search for a lower electronic state in our DFT code, 5 runs (108 atoms): 42 to 139 s each on one H100.", "r²SCAN+rVV10 search for a lower electronic state in our DFT code, 5 runs (108 atoms): 441 to 1,307 s each on 16 vCPUs (AMD EPYC 9755).", "screened hybrid single point in our DFT code (108 atoms): 24 s on one H200.", "screened hybrid single point with a search for a lower electronic state in our DFT code, 5 runs (108 atoms): 34 to 132 s each on one H100.", "rev-vdW-DF2 single point in our DFT code (108 atoms): 30 s on 16 vCPUs (AMD EPYC).", "rev-vdW-DF2 relaxation with a search for a lower electronic state in our DFT code, 5 runs (108 atoms): 96 to 375 s each on 16 vCPUs (AMD EPYC 9755).", "r²SCAN+rVV10 spin–orbit single point in our DFT code (108 atoms): 14 s on one H200.", "r²SCAN+rVV10 spin–orbit single point with a search for a lower electronic state in our DFT code, 5 runs (108 atoms): 21 to 59 s each on one H100."]}